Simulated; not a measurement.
{"formula": "NiRh2Ir", "space_group": "I4/mmm", "property": "magnetic ordering temperature, exchange couplings and magnons", "method": {"name": "r²SCAN linear response, with a classical Monte Carlo", "program": "The DFT code and UppASD 6.0.2"}, "notes": ["The spins are turned slightly, with all the electrons free to relax, and the energy is mapped on E = −Σ J e·e over pairs of unit vectors, so a positive J favours parallel spins.", "The Curie–Weiss temperature is much rougher than an ordering temperature, and can have the wrong sign where couplings compete.", "A coupling's neighbours are the number of such pairs that an atom of its first site has, on average.", "The values leave out spin–orbit coupling.", "The remaining notes are on the crystal's structure and ground state.", "r²SCAN can give a metal moments that are too large, or that the real one lacks, and can choose the wrong order."], "caution": "Some of these results are doubtful; see the notes after them.", "values": {"neel_temperature_K": 91, "mean_field_temperature_K": 144, "curie_weiss_temperature_K": 14, "model_keeps_the_order": true, "magnon_bandwidth_meV": 90, "fastest_magnon_speed_km_per_s": 31, "mean_spins_with_what_they_induce_μB": {"Ni": 1.11}, "chief_couplings": [{"pair": "Ni–Ni", "distance_Å": 3.73, "neighbours": 4, "spins": "half opposed", "J_meV": 3.31}, {"pair": "Ni–Ni", "distance_Å": 4.6, "neighbours": 8, "spins": "half opposed", "J_meV": 3.06}, {"pair": "Ni–Ni", "distance_Å": 5.28, "neighbours": 4, "spins": "opposed", "J_meV": -7.63}, {"pair": "Ni–Ni", "distance_Å": 7.0, "neighbours": 16, "spins": "half opposed", "J_meV": {"from": 0.15, "to": 0.22}}, {"pair": "Ni–Ni", "distance_Å": 8.34, "neighbours": 8, "spins": "half opposed", "J_meV": 0.62}, {"pair": "Ni–Ni", "distance_Å": 10.55, "neighbours": 4, "spins": "parallel", "J_meV": 0.84}, {"pair": "Ni–Ni", "distance_Å": 10.61, "neighbours": 8, "spins": "opposed", "J_meV": -0.8}]}, "structure": {"cell": {"a": 3.731, "c": 7.541}, "sites": [["Ni", "2a", 0, 0, 0], ["Rh", "4d", 0, 0.5, 0.25], ["Ir", "2b", 0, 0, 0.5]], "relaxed_in": "r²SCAN", "starting_structure": "a calculated one from the Alexandria database"}, "ground_state": {"method": "r²SCAN", "program": "dft", "energy_above_hull_meV_per_atom": 14, "magnetic_order": "antiferromagnetic"}, "notes_on_the_results": {"notes": ["With all its spins parallel, the crystal lies 6.2 meV per spin above this order in r²SCAN, which is far less than in the model. So its spins don't follow the model, and none of these values can be relied on.", "In this calculation it is a metal.", "All of one atom's couplings add up to: Ni +37.5 meV. In such a sum each counts as positive where it favours this order. The model fades them out between 12 and 24 Å, and each sum is of the faded ones, though the chief couplings are given whole. In the model, parallel spins lie 17 meV per spin above this order, with the structure held.", "In the model this order is stable against every small turn, so no spiral, canting or other order lies lower. But the DFT code, with all the couplings that its k-mesh gives and none faded out, warned that the order is unstable. So it is doubtful that the order holds, though the model keeps it.", "Moments this small change their size as they turn, which the model leaves out, so the temperatures may be wrong by a factor of two or more. Couplings that oppose this order cancel 50% of those that favour it. The Monte Carlo's figure is sensitive to errors in that share.", "The magnons are from linear spin-wave theory without anisotropy. The long waves' speed in the slowest direction couldn't be settled. The higher magnons would be broadened by the electrons' spin flips. The model holds these small moments at a fixed size, so its magnons may be far off.", "The response is on a k-mesh of 882 points, with a smearing of 0.1 eV.", "A metal's distant couplings converge slowly. In our test on 142 metals of up to 16 atoms, by the force theorem, a k-mesh 1.5 times as fine, with the couplings faded out by 36 Å, changed the mean-field temperature by a median 1%. It changed those stiffnesses and magnon speeds that we would give as values by a median 3%, and one in ten by over 14%, and it reversed the order's stability against small turns in 9 of the metals."]}, "run_times": {"this_property": ["r²SCAN single point (8 atoms, 144 k-points, spin-polarised, light settings): 13 s on 4 vCPUs (AMD EPYC).", "r²SCAN single point with exchange couplings (8 atoms, 882 k-points, spin-polarised): 5.7 min on 16 vCPUs (Intel Xeon).", "UppASD, classical Heisenberg Monte Carlo temperature scan with the model's ground state and spin waves (2 spins and 1,102 couplings per cell, supercells of some thousands of spins): 8.0 min on 2 vCPUs (AMD EPYC).", "Together these used 1.8 vCPU-hours."]}}